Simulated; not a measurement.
{"formula": "Y2Fe5C4", "space_group": "Fmmm", "property": "magnetic ground state among collinear orders", "method": {"name": "r²SCAN", "program": "dft", "known_error": "On metals of V to Ni other than oxides and halides in our tests, it told rightly whether a magnet has a net moment or is an antiferromagnet in 82 of 96, made strong magnets' net moments 14% too large on average, and gave moments to 13 of 22 that have no magnetic order. Its competing phases and elements may have used any of our builds. Put on one zero, their energies agreed within 0.13 meV per atom in nine of ten, but about one magnetic run in fifty ended in another state."}, "notes": ["The moments are spins alone, and a site's is that within a sphere whose radius is about 0.4 of its atom's shortest bond.", "A label such as Fe1 counts that element's sites, in the structure's order.", "Moments that are too large can reverse the polarisation's sign, as they do in iron.", "r²SCAN puts the magnetic metals Cr, Fe and Co too low in energy beside many of their compounds, so one that has been made can seem unstable, most of all where that element is among its competing phases.", "In our tests r²SCAN made most magnetic metals' net moments too large, a few by over half. A weak moment can be several times too large, and even a large one may not be real."], "caution": "Some of these results are doubtful; see the notes after them.", "structure": {"cell": {"a": 4.835, "b": 9.783, "c": 10.234}, "sites": [["Y", "8i", 0, 0, 0.3477], ["Fe", "4a", 0, 0, 0], ["Fe", "8e", 0.25, 0.25, 0], ["Fe", "8f", 0.25, 0.25, 0.25], ["C", "16m", 0, 0.1525, 0.1351]], "relaxed_in": "r²SCAN", "starting_structure": "a calculated one from the Open Quantum Materials Database"}, "values": {"magnetic_order": "ferrimagnetic", "kind_of_order_is_decided_in_this_method": true, "net_moment_μB_per_formula_unit": 2.67, "magnetisation_T": 0.26, "site_moments_μB": {"Y": -0.14, "Fe1": 1.35, "Fe2": 2.16, "Fe3": -1.1}, "spin_polarisation_at_fermi_level_percent": -33, "list_of_orders": [{"order": "the ground state's order (spins opposed in none of the Fe2–Fe2 pairs at 2.42 Å, all of the Fe2–Fe3 pairs at 2.56 Å, none of the Fe1–Fe2 pairs at 2.73 Å and none of the Fe2–Fe2 pairs at 5.12 Å)", "energy_meV_per_magnetic_atom": 0}, {"order": "spins opposed in none of the Fe2–Fe2 pairs at 2.42 Å, all of the Fe2–Fe3 pairs at 2.56 Å, all of the Fe1–Fe2 pairs at 2.73 Å and none of the Fe2–Fe2 pairs at 5.12 Å", "energy_meV_per_magnetic_atom": 34}, {"order": "spins opposed in none of the Fe2–Fe2 pairs at 2.42 Å, none of the Fe1–Fe2 pairs at 2.73 Å and all of the Fe2–Fe2 pairs at 5.12 Å (1.6 to 2.1 μB on only 3/5 of the Fe)", "energy_meV_per_magnetic_atom": 35}, {"order": "spins opposed in all of the Fe2–Fe2 pairs at 2.42 Å, half of the Fe2–Fe3 pairs at 2.56 Å, half of the Fe1–Fe2 pairs at 2.73 Å and all of the Fe2–Fe2 pairs at 5.12 Å (0.2 to 1.9 μB on Fe)", "energy_meV_per_magnetic_atom": 64}]}, "ground_state": {"method": "r²SCAN", "program": "dft", "energy_above_hull_meV_per_atom": 200}, "notes_on_the_results": {"notes": ["By their coarse meshes of k-points, the list's energies can be several meV off.", "The polarisation is averaged over about 0.1 eV, and is negative since it favours the minority spin.", "Spins are parallel out to 2.42 Å, and opposed in all of the Fe2–Fe3 pairs at 2.56 Å and in none of the Fe1–Fe2 pairs at 2.73 Å.", "This is the lowest state found from 30 collinear starts. The list's distances and energies, per Fe, are from rougher runs with fewer k-points, on one structure close to the final one. With the two compared states relaxed and with the full k-points, this state lies 27 meV per Fe below the state that parallel spins led to. Some spins of a parallel start turned over by themselves, so there is no relaxed parallel state to compare with. The list leaves out further states, from +65 up."]}}